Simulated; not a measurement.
{"material": "Al(001) on AlN(10−10) (wurtzite structure)", "family": "metal films on covalent crystals", "design": {"metal": "Al(001)", "substrate": "AlN(10-10)"}, "interface": "Al(001) on AlN(10−10) (wurtzite structure)", "metal_structure": "fcc", "model": "A clean film on a clean face, at 0 K. It is strained to a common cell with at least six of its atoms to a layer, and never to a smaller one or a multiple of that, even where the two lattices match, so it usually meets the face at many different sites. The work of adhesion is the work to part them, or twice the metal's surface energy if that is less. The contact angle follows from it by the Young–Dupré equation.", "method": "r²SCAN+rVV10 with PAW at 450 eV, in the DFT code. The learned potential PET-MAD searched for the face's reconstruction and the film's placing, and DFT relaxed the lowest that it found, with the ceramic's lower half held and the film's outer layers rigid. There is no dipole correction. Each material's crystal and surface energy, and an insulator's band edges, were calculated once beforehand, and aren't among this design's timed runs.", "check_against_measurements": {"summary": "This method failed its check. The work of adhesion was compared with published wetting, mostly read at second hand. Nearly all is of liquid drops, whose works were divided by 0.78, the median ratio of the liquids' measured tensions to the calculated surface energies. On 27 pairs, changes were 0.65 J/m² off, where 0.45 was allowed and predicting none gives 0.61, and the values were 0.7 J/m² too high on average, perhaps because the measured faces were oxidised. Changes of metal on one crystal were 0.44 off, against 0.70, and changes of crystal 0.92, against 0.36. The angle was not scored, and the height and the barrier are unchecked. Only six of the listed crystals were compared, and no film of Sb, Bi or a compound.", "properties": {}}, "known_limit": "The work to part is the strained film's, while the metal's surface energy is the unstrained one. The contact angle, the cap on the work of adhesion and any interface energy therefore mix the two, and may be biased where the strain changes the film's area by over 5%, as it does in this cell. The size of that bias wasn't calculated.", "caution": "Some of these results are doubtful; see the notes after them.", "work_of_adhesion_J_per_m2": 2.14, "work_to_part_J_per_m2": 2.14, "work_to_part_before_sides_relax_J_per_m2": 3.09, "work_to_part_by_PET_MAD_J_per_m2": 1.86, "given_back_as_sides_relax_J_per_m2": {"film": 0.37, "ceramic": 0.59}, "contact_angle_degrees": 38, "metal_surface_energy_J_per_m2": 1.2, "ceramic_surface_energy_mean_of_both_faces_J_per_m2": 2.61, "first_layer_above_highest_ceramic_atom_angstrom": 2.07, "first_layer_to_nearest_ceramic_atom": {"Al–Al": {"least_angstrom": 2.62, "mean_angstrom": 2.83, "film_atoms": 11, "film_atoms_near_the_least": 10, "near_means_within_angstrom": 0.35}, "Al–N": {"least_angstrom": 1.89, "mean_angstrom": 2.56, "film_atoms": 11, "film_atoms_near_the_least": 6, "near_means_within_angstrom": 0.35}}, "in_the_top_angstrom_of_a_cell_of_the_bare_face": "2 N and 2 Al", "area_angstrom2": 92.6, "film_principal_strains": [0.0504, 0.0069], "angle_as_laid_between_film_shortest_in_plane_bond_and_face_shortest_repeat_degrees": 17.8, "k_mesh": [3, 3, 1], "electron_barrier_with_HSE06_edges_eV": 2.46, "ceramic_HSE06_gap_on_its_mesh_eV": 5.63, "barrier_range_over_the_middle_atoms_eV": 0.46, "barrier_definition": "The bulk's HSE06 conduction edge, lined up on the electrostatic potential at the slab's middle atoms, less the slab's r²SCAN+rVV10 Fermi level. The range is the span of those atoms' line-ups. That span is between single sites of a thin, relaxed slab, and isn't the mean's error. In 173 test designs the innermost atoms alone moved the mean by at most about 0.25 eV.", "bulk_HSE06_and_r2SCAN_edges_seconds_on_16_CPUs": 20, "structure_relaxed_by_PET_MAD": {"cell_angstrom": [[-9.309, 0.0, 0.0], [-3.103, -9.945, 0.0], [0.0, 0.0, 28.261]], "elements": ["Al", "Al", "Al", "Al", "Al", "Al", "N", "N", "N", "N", "N", "N", "Al", "Al", "Al", "Al", "Al", "Al", "N", "N", "N", "N", "N", "N", "Al", "Al", "Al", "Al", "Al", "Al", "N", "N", "N", "N", "N", "N", "Al", "Al", "Al", "Al", "Al", "Al", "N", "N", "N", "N", "N", "N", "Al", "Al", "Al", "Al", "Al", "Al", "N", "N", "N", "N", "N", "N", "Al", "Al", "Al", "Al", "Al", "Al", "N", "N", "N", "N", "N", "N", "Al", "Al", "Al", "Al", "Al", "Al", "N", "N", "N", "N", "N", "N", "Al", "Al", "Al", "Al", "Al", "Al", "N", "N", "N", "N", "N", "N", "Al", "Al", "Al", "Al", "Al", "Al", "Al", "Al", "Al", "Al", "Al", "Al", "Al", "Al", "Al", "Al", "Al", "Al", "Al", "Al", "Al", "Al", "Al", "Al", "Al", "Al", "Al", "Al", "Al", "Al", "Al", "Al", "Al", "Al", "Al", "Al", "Al", "Al", "Al", "Al", "Al", "Al", "Al", "Al"], "positions_angstrom": [[-3.103, -9.819, 5.695], [-9.308, -9.819, 5.695], [-9.308, -4.846, 5.695], [-6.206, -9.819, 5.695], [-6.206, -4.846, 5.695], [-3.103, -4.846, 5.695], [-9.309, -3.097, 5.5], [-6.206, -3.097, 5.5], [-9.309, -8.07, 5.5], [-3.103, -3.097, 5.5], [-6.206, -8.07, 5.5], [-3.103, -8.07, 5.5], [-7.757, -2.513, 6.265], [-4.654, -2.513, 6.265], [-7.757, -7.486, 6.265], [-1.551, -2.513, 6.265], [-4.654, -7.486, 6.265], [-10.86, -7.486, 6.265], [-7.757, -0.614, 6.333], [-4.654, -0.614, 6.333], [-7.757, -5.587, 6.333], [-1.551, -0.614, 6.333], [-4.654, -5.587, 6.333], [-10.86, -5.587, 6.333], [-10.86, -9.93, 8.169], [-7.757, -9.93, 8.169], [-7.757, -4.957, 8.169], [-4.654, -9.93, 8.169], [-4.654, -4.957, 8.169], [-1.551, -4.957, 8.169], [-7.757, -3.071, 8.143], [-4.654, -3.071, 8.143], [-7.757, -8.044, 8.143], [-1.552, -3.071, 8.143], [-4.654, -8.044, 8.143], [-10.86, -8.044, 8.143], [-9.309, -2.49, 9.022], [-6.206, -2.49, 9.022], [-9.309, -7.462, 9.022], [-3.103, -2.49, 9.022], [-6.206, -7.462, 9.022], [-3.103, -7.462, 9.022], [-9.309, -0.592, 9.022], [-6.206, -0.592, 9.022], [-9.309, -5.565, 9.022], [-3.103, -0.592, 9.022], [-6.206, -5.565, 9.022], [-3.103, -5.565, 9.022], [-9.311, 0.006, 10.821], [-6.202, 0.006, 10.82], [-9.311, -4.966, 10.811], [-3.103, 0.007, 10.822], [-6.202, -4.971, 10.817], [-3.105, -4.967, 10.816], [-9.31, -3.071, 10.832], [-6.2, -3.074, 10.833], [-9.304, -8.047, 10.83], [-3.099, -3.071, 10.833], [-6.203, -8.045, 10.844], [-3.111, -8.046, 10.834], [-7.755, -2.474, 11.686], [-4.648, -2.476, 11.698], [-7.758, -7.455, 11.709], [-1.55, -2.474, 11.699], [-4.654, -7.453, 11.72], [-10.861, -7.452, 11.68], [-7.756, -0.587, 11.726], [-4.649, -0.581, 11.744], [-7.76, -5.56, 11.714], [-1.554, -0.578, 11.745], [-4.651, -5.56, 11.734], [-10.861, -5.556, 11.723], [-7.749, -0.0, 13.511], [-4.645, 0.009, 13.535], [-7.768, -4.952, 13.48], [-1.564, 0.017, 13.532], [-4.649, -4.973, 13.52], [-10.859, -4.968, 13.504], [-7.759, -3.065, 13.499], [-4.634, -3.084, 13.51], [-7.761, -8.051, 13.536], [-1.546, -3.078, 13.515], [-4.664, -8.042, 13.562], [-10.853, -8.067, 13.468], [-9.312, -2.452, 14.386], [-6.197, -2.494, 14.366], [-9.327, -7.443, 14.372], [-3.095, -2.476, 14.393], [-6.225, -7.418, 14.428], [-3.065, -7.476, 14.383], [-9.314, -0.564, 14.416], [-6.197, -0.603, 14.406], [-9.299, -5.552, 14.381], [-3.102, -0.587, 14.456], [-6.221, -5.524, 14.377], [-3.102, -5.583, 14.405], [-14.126, -12.918, 16.864], [-11.091, -12.708, 16.798], [-9.239, -10.446, 16.303], [-15.415, -10.32, 16.375], [-15.292, -15.331, 16.289], [-12.456, -15.16, 16.272], [-9.556, -14.993, 16.202], [-17.133, -13.019, 16.799], [-12.399, -10.012, 16.27], [-13.741, -17.881, 16.65], [-18.997, -17.602, 17.06], [-16.014, -11.849, 18.859], [-13.264, -11.039, 18.685], [-10.616, -10.104, 18.64], [-7.905, -9.375, 18.556], [-18.017, -15.573, 18.73], [-15.304, -14.567, 18.853], [-12.429, -13.771, 18.88], [-9.561, -12.816, 18.926], [-17.197, -18.315, 18.855], [-14.459, -17.279, 18.986], [-11.631, -16.482, 18.679], [-14.266, -12.81, 20.766], [-11.445, -11.906, 20.766], [-8.624, -11.002, 20.766], [-15.112, -10.097, 20.766], [-16.24, -16.426, 20.766], [-13.419, -15.522, 20.766], [-10.599, -14.618, 20.766], [-17.086, -13.714, 20.766], [-12.291, -9.193, 20.766], [-12.573, -18.234, 20.766], [-19.061, -17.33, 20.766], [-16.099, -11.906, 22.761], [-13.278, -11.002, 22.761], [-10.458, -10.097, 22.761], [-7.637, -9.193, 22.761], [-18.074, -15.522, 22.761], [-15.253, -14.618, 22.761], [-12.432, -13.714, 22.761], [-9.611, -12.81, 22.761], [-17.228, -18.234, 22.761], [-14.407, -17.33, 22.761], [-11.586, -16.426, 22.761]]}, "structure_relaxed_by_DFT": {"cell_angstrom": [[-9.309, 0.0, 0.0], [-3.103, -9.945, 0.0], [0.0, 0.0, 28.261]], "elements": ["Al", "Al", "Al", "Al", "Al", "Al", "N", "N", "N", "N", "N", "N", "Al", "Al", "Al", "Al", "Al", "Al", "N", "N", "N", "N", "N", "N", "Al", "Al", "Al", "Al", "Al", "Al", "N", "N", "N", "N", "N", "N", "Al", "Al", "Al", "Al", "Al", "Al", "N", "N", "N", "N", "N", "N", "Al", "Al", "Al", "Al", "Al", "Al", "N", "N", "N", "N", "N", "N", "Al", "Al", "Al", "Al", "Al", "Al", "N", "N", "N", "N", "N", "N", "Al", "Al", "Al", "Al", "Al", "Al", "N", "N", "N", "N", "N", "N", "Al", "Al", "Al", "Al", "Al", "Al", "N", "N", "N", "N", "N", "N", "Al", "Al", "Al", "Al", "Al", "Al", "Al", "Al", "Al", "Al", "Al", "Al", "Al", "Al", "Al", "Al", "Al", "Al", "Al", "Al", "Al", "Al", "Al", "Al", "Al", "Al", "Al", "Al", "Al", "Al", "Al", "Al", "Al", "Al", "Al", "Al", "Al", "Al", "Al", "Al", "Al", "Al", "Al", "Al"], "positions_angstrom": [[-3.103, -9.819, 5.695], [-9.308, -9.819, 5.695], [-9.308, -4.846, 5.695], [-6.206, -9.819, 5.695], [-6.206, -4.846, 5.695], [-3.103, -4.846, 5.695], [-9.309, -3.097, 5.5], [-6.206, -3.097, 5.5], [-9.309, -8.07, 5.5], [-3.103, -3.097, 5.5], [-6.206, -8.07, 5.5], [-3.103, -8.07, 5.5], [-7.757, -2.513, 6.265], [-4.654, -2.513, 6.265], [-7.757, -7.486, 6.265], [-1.551, -2.513, 6.265], [-4.654, -7.486, 6.265], [-10.86, -7.486, 6.265], [-7.757, -0.614, 6.333], [-4.654, -0.614, 6.333], [-7.757, -5.587, 6.333], [-1.551, -0.614, 6.333], [-4.654, -5.587, 6.333], [-10.86, -5.587, 6.333], [-10.86, -9.93, 8.169], [-7.757, -9.93, 8.169], [-7.757, -4.957, 8.169], [-4.654, -9.93, 8.169], [-4.654, -4.957, 8.169], [-1.551, -4.957, 8.169], [-7.757, -3.071, 8.143], [-4.654, -3.071, 8.143], [-7.757, -8.044, 8.143], [-1.552, -3.071, 8.143], [-4.654, -8.044, 8.143], [-10.86, -8.044, 8.143], [-9.309, -2.49, 9.022], [-6.206, -2.49, 9.022], [-9.309, -7.462, 9.022], [-3.103, -2.49, 9.022], [-6.206, -7.462, 9.022], [-3.103, -7.462, 9.022], [-9.309, -0.592, 9.022], [-6.206, -0.592, 9.022], [-9.309, -5.565, 9.022], [-3.103, -0.592, 9.022], [-6.206, -5.565, 9.022], [-3.103, -5.565, 9.022], [-9.313, 0.002, 10.828], [-6.202, 0.002, 10.826], [-9.312, -4.967, 10.817], [-3.104, 0.005, 10.829], [-6.203, -4.974, 10.823], [-3.106, -4.969, 10.823], [-9.313, -3.071, 10.823], [-6.203, -3.076, 10.822], [-9.304, -8.049, 10.817], [-3.103, -3.072, 10.823], [-6.206, -8.045, 10.838], [-3.115, -8.048, 10.824], [-7.757, -2.482, 11.698], [-4.652, -2.481, 11.709], [-7.763, -7.462, 11.721], [-1.554, -2.481, 11.713], [-4.656, -7.461, 11.737], [-10.862, -7.458, 11.682], [-7.756, -0.593, 11.707], [-4.651, -0.584, 11.731], [-7.761, -5.565, 11.701], [-1.557, -0.581, 11.736], [-4.653, -5.566, 11.72], [-10.862, -5.561, 11.707], [-7.75, -0.012, 13.504], [-4.645, -0.005, 13.542], [-7.77, -4.96, 13.483], [-1.57, 0.005, 13.545], [-4.651, -4.974, 13.517], [-10.859, -4.98, 13.505], [-7.765, -3.073, 13.486], [-4.644, -3.088, 13.492], [-7.77, -8.059, 13.528], [-1.554, -3.09, 13.502], [-4.663, -8.048, 13.565], [-10.858, -8.075, 13.442], [-9.314, -2.484, 14.41], [-6.203, -2.522, 14.41], [-9.342, -7.472, 14.394], [-3.103, -2.512, 14.424], [-6.234, -7.434, 14.438], [-3.059, -7.503, 14.41], [-9.315, -0.589, 14.382], [-6.199, -0.621, 14.392], [-9.298, -5.58, 14.367], [-3.103, -0.611, 14.446], [-6.221, -5.537, 14.358], [-3.105, -5.604, 14.378], [-14.062, -12.913, 16.86], [-11.078, -12.708, 16.8], [-9.27, -10.387, 16.292], [-15.522, -10.428, 16.379], [-15.299, -15.311, 16.244], [-12.447, -15.142, 16.251], [-9.525, -14.969, 16.183], [-17.042, -13.056, 16.792], [-12.33, -10.177, 16.257], [-13.838, -17.885, 16.632], [-18.972, -17.619, 17.028], [-16.014, -11.87, 18.867], [-13.252, -11.037, 18.713], [-10.58, -10.074, 18.658], [-7.805, -9.322, 18.665], [-18.013, -15.59, 18.727], [-15.292, -14.551, 18.834], [-12.415, -13.761, 18.879], [-9.53, -12.817, 18.891], [-17.196, -18.32, 18.822], [-14.465, -17.268, 18.972], [-11.619, -16.487, 18.675], [-14.267, -12.823, 20.729], [-11.446, -11.919, 20.729], [-8.625, -11.015, 20.729], [-15.113, -10.111, 20.729], [-16.242, -16.44, 20.729], [-13.421, -15.535, 20.729], [-10.6, -14.631, 20.729], [-17.088, -13.727, 20.729], [-12.292, -9.207, 20.729], [-12.575, -18.248, 20.729], [-19.062, -17.344, 20.729], [-16.101, -11.919, 22.724], [-13.28, -11.015, 22.724], [-10.459, -10.111, 22.724], [-7.638, -9.206, 22.724], [-18.075, -15.535, 22.724], [-15.254, -14.631, 22.724], [-12.434, -13.727, 22.724], [-9.613, -12.823, 22.724], [-17.229, -18.248, 22.724], [-14.408, -17.344, 22.724], [-11.587, -16.44, 22.724]]}, "notes_on_the_results": {"warnings": ["The first layer's atoms have moved sideways against one another by 0.9 Å in rms, so that layer has turned or rearranged under the rest of the film, and the results are for that structure. In PET-MAD this placing takes 1.86 J/m² to part, against a median of 1.83 for all 16."]}, "run_times": ["search of a film's placings with PET-MAD (140 atoms): 105 s on 16 vCPUs (AMD EPYC).", "r²SCAN+rVV10 relaxation of a slab, 5 runs (44 to 140 atoms): 26 to 312 s each on 16 vCPUs (AMD EPYC, Intel Xeon).", "r²SCAN+rVV10 levels of a slab (140 atoms): 64 s on 16 vCPUs (AMD EPYC)."]}